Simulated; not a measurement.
{"what": "The passage of one Rh atom through monolayer 1H-MoS₂ with one S vacancy in the upper face, at 6% biaxial tension.", "series": ["Metals through monolayer 1H-MoS₂ with one S vacancy in the upper face, at 6% biaxial tension (the metal changes)", "Rh through monolayer 1H-MoS₂ with one S vacancy in the upper face, under biaxial tension (the strain changes)"], "method": "Plane-wave PAW DFT in our DFT code, with a smooth cutoff about 450 eV, Gaussian smearing of 0.01 eV, a dipole correction and a search for lower electronic states at each minimum and top. Structures, and every value that names no other method, are from r²SCAN+rVV10 on Γ alone, at its own lattice constant. The values of HSE06+rVV10, rev-vdW-DF2, RPBE are single points at those structures, and not their own minima or saddles. HSE06's rVV10 has our DFT code's own fitted damping. RPBE has no dispersion. Each value under energies includes the change that r²SCAN+rVV10 gave on a Γ-centred 3×3 k-mesh. The periodic cell is neutral, with one guest, and the sheet free-standing, with no substrate, metal film or field. Energies are static, with no zero-point or thermal terms, and with collinear spin and no spin–orbit coupling.", "search": "The learned potential PET-MAD-S 1.6 proposed the structures: it dropped the atom on up to ten spots of each face (or of one, where they're alike) and put it at 16 random places in the sheet, all within 2.5 Å of the defect's middle, and relaxed 14 ways through, of which 3 had their minima relaxed in DFT. The minima and tops given here were then relaxed in r²SCAN+rVV10, with every atom free and the cell fixed, the tops by a climbing elastic band. The atom was also dropped into the widest channel in r²SCAN+rVV10 itself. The path is the lowest over all those hops, which may be joined through copies by symmetry. Hops that looked far lower than the highest weren't climbed. No path was tried on which the atom stays behind in place of one of the sheet's, so a lower route may exist. The landings and the path were chosen on the coarser k-mesh. In choosing the deepest minimum, one more within 0.15 eV of the lowest was also compared on the finer one.", "lab_check": "The barriers are unchecked, as we found no measured one for a metal's passage through a known opening. Against related measurements, mostly on supported sheets or bulk crystals, r²SCAN+rVV10 missed two of our marks. Taking a top under the free atom's energy plus 0.3 eV as passable, it gave 4 of 5 reported outcomes (3 of them inferred with DFT's help), but not the only one that was blocked, Au at bilayer silica. For K on graphene it gave a binding 46% (0.46 eV) stronger, and a height just over 7% lower, than those on graphite, against marks of 25% and 7%. It met our marks on 6 bond lengths in graphene's holes (1.2% off on average; 4 are EXAFS fits of N-doped carbon powders) and on adatoms' sites and magnetism (5 of 6 right, but not Co's site).", "known_errors": "The search can miss a lower path or minimum. A second one, with other random starts and twice the effort, moved 5 of 58 random cases' barriers by over 0.1 eV: one down by 0.4 eV (53%), and four up by 8 to 14%. Another learned potential led DFT to a barrier over 0.1 eV lower in 2 of 27 (by 4 to 5%), and to such a deeper minimum in 1 of 28 (by 7% of its binding). Cells about twice as large moved 10 barriers by 0.05 eV on average (1.5% of their mean, but 45% of the smallest), and their binding energies by up to 7%, though the cases that depend most on the k-mesh weren't among them. In 4 cases VASP, on the same structures, differed by up to 0.02 eV in the barrier (at most 8%) and up to 0.13 eV in the binding energy (29% of that one).", "definitions": "A minimum counts if the guest has pulled none of the sheet's atoms from its place and lies within 3.3 Å of the defect's axis, or else only where no other was found. A landing is the lowest such one that an atom dropped from that side relaxed into, which can lie within the sheet, or at which the proposed paths stopped at over 2.1 Å from the middle on that side, if the way from there has the same top. A barrier is the path's top over that landing, so it leaves out the energy to get away again afterwards. The binding energy is the free atom's and the empty sheet's, less that of the deepest minimum that counts, which needn't lie on the path. A height is over the sheet's middle plane, as that lies about the atom. The solid metal is fcc Rh.", "empty_sheet": {"cell": "Mo27S53", "unstrained_lattice_constant_A": 3.172, "faces_are_alike": false, "widest_straight_channel_radius_to_the_nuclei_A": 1.95, "cell_moment_muB": {"r²SCAN+rVV10": 2.0, "HSE06+rVV10": 2.0, "rev-vdW-DF2": 2.0, "RPBE": 2.0}, "highest_filled_and_lowest_empty_level_from_the_upper_vacuum_eV": {"r²SCAN+rVV10": [-5.76, -5.29], "HSE06+rVV10": [-6.08, -5.24]}, "about": "This is the lowest form that was found from starts near the plain cut. One whose atoms have hopped to other sites could be lower.", "largest_move_as_the_opening_relaxed_A": 0.72}, "free_atom_moment_muB": {"r²SCAN+rVV10": 3.0, "HSE06+rVV10": 3.0, "rev-vdW-DF2": 3.0, "RPBE": 3.0}, "outcome": "In r²SCAN+rVV10 the opening holds the atom 1.7 eV more tightly than the perfect sheet does, so getting away costs more than passing.", "energies": {"barrier_from_above_eV": {"r²SCAN+rVV10": 1.32, "HSE06+rVV10": 0.91, "rev-vdW-DF2": 1.35, "RPBE": 1.48}, "barrier_from_below_eV": {"r²SCAN+rVV10": 1.32, "HSE06+rVV10": 0.92, "rev-vdW-DF2": 1.36, "RPBE": 1.49}, "binding_energy_eV": {"r²SCAN+rVV10": 5.08, "HSE06+rVV10": 4.72, "rev-vdW-DF2": 5.54, "RPBE": 4.39}, "top_over_the_free_atom_eV": {"r²SCAN+rVV10": -3.76, "HSE06+rVV10": -3.8, "rev-vdW-DF2": -4.19, "RPBE": -2.9}, "deepest_minimum_over_the_solid_metal_eV": {"r²SCAN+rVV10": 0.71}, "top_over_the_solid_metal_eV": {"r²SCAN+rVV10": 2.03}, "deepest_minimum_over_an_adatom_on_the_perfect_sheet_eV": {"r²SCAN+rVV10": -1.69, "HSE06+rVV10": -1.77, "rev-vdW-DF2": -1.8, "RPBE": -1.62}, "top_over_an_adatom_on_the_perfect_sheet_eV": {"r²SCAN+rVV10": -0.37, "HSE06+rVV10": -0.85, "rev-vdW-DF2": -0.45, "RPBE": -0.13}}, "rates": {"about": "log₁₀ of the passages a second of an atom at the upper landing, by Arrhenius's law with an assumed, and not calculated, attempt frequency of 10¹³ per second. It leaves out getting away on the far side, and the atom's leaving by easier ways.", "at_100_C": {"r²SCAN+rVV10": -4.8, "HSE06+rVV10": 0.7, "rev-vdW-DF2": -5.2, "RPBE": -7.0, "spread_in_decades": 7.7}, "at_400_C": {"r²SCAN+rVV10": 3.1, "HSE06+rVV10": 6.2, "rev-vdW-DF2": 2.9, "RPBE": 1.9, "spread_in_decades": 4.3}}, "landing_from_above": {"nearest_neighbours_A": {"S": [2.21], "Mo": [2.61, 2.61, 2.67]}, "guest_hirshfeld_moment_muB": 0.02, "guest_bader_charge_e": -0.07, "largest_move_of_a_sheet_atom_A": 0.09, "cell_moment_muB": {"r²SCAN+rVV10": 1.0, "HSE06+rVV10": 1.0, "rev-vdW-DF2": 1.0, "RPBE": 1.0}, "highest_filled_and_lowest_empty_level_from_the_upper_vacuum_eV": {"r²SCAN+rVV10": [-5.7, -5.25], "HSE06+rVV10": [-6.03, -5.23]}}, "landing_from_below": {"height_A": -1.33, "nearest_neighbours_A": {"S": [2.21], "Mo": [2.61, 2.61, 2.67]}, "guest_hirshfeld_moment_muB": 0.02, "guest_bader_charge_e": -0.07, "largest_move_of_a_sheet_atom_A": 1.71, "cell_moment_muB": {"r²SCAN+rVV10": 1.0, "HSE06+rVV10": 1.0, "rev-vdW-DF2": 1.0, "RPBE": 1.0}, "highest_filled_and_lowest_empty_level_from_the_upper_vacuum_eV": {"r²SCAN+rVV10": [-5.79, -5.34], "HSE06+rVV10": [-6.12, -5.32]}}, "top_of_the_path": {"height_A": -0.62, "nearest_neighbours_A": {"S": [2.22, 2.33], "Mo": [2.46, 2.7, 2.77]}, "guest_hirshfeld_moment_muB": 0.01, "guest_bader_charge_e": -0.01, "sheet_bonds_opened": ["Mo–S from 2.34 to 4.13 Å"], "sheet_bonds_made": ["Mo–S from 3.96 to 2.68 Å", "Mo–S from 3.90 to 2.60 Å"], "largest_move_of_a_sheet_atom_A": 1.21, "cell_moment_muB": {"r²SCAN+rVV10": 1.0, "HSE06+rVV10": 1.0, "rev-vdW-DF2": 1.0, "RPBE": 1.0}, "highest_filled_and_lowest_empty_level_from_the_upper_vacuum_eV": {"r²SCAN+rVV10": [-5.84, -5.56], "HSE06+rVV10": [-6.2, -5.5]}, "energy_of_bending_the_sheet_alone_eV": 2.07}, "path": {"about": "From above to below, in r²SCAN+rVV10, without the finer mesh. Energies count from the landing from above, and the images' include the smearing's entropy.", "steps": [{"minimum_eV": 0.0, "nearest_neighbours_A": {"S": [2.21], "Mo": [2.61, 2.61, 2.67]}}, {"hop": "climbed", "top_eV": 0.26, "images_height_A": [0.92, 1.02, 1.22, 1.42, 1.57], "images_eV": [0.0, 0.26, 0.2, 0.17, 0.07], "images_cell_moment_muB": [1.0, 1.0, 1.0, 1.0, 1.0]}, {"minimum_eV": 0.07, "height_A": 1.57, "nearest_neighbours_A": {"Mo": [2.56, 2.57, 2.57]}}, {"hop": "climbed", "top_eV": 0.77, "images_height_A": [1.57, 0.91, 0.97, 0.77, 0.69], "images_eV": [0.07, 0.02, 0.46, 0.77, 0.54], "images_cell_moment_muB": [1.0, 1.0, 1.0, 1.0, 1.0], "its_dips_relaxed": [{"minimum_eV": 0.0, "height_A": 0.91, "nearest_neighbours_A": {"S": [2.21], "Mo": [2.61, 2.61, 2.66]}}]}, {"minimum_eV": 0.54, "height_A": 0.69, "nearest_neighbours_A": {"S": [2.21], "Mo": [2.46, 2.87, 2.88]}}, {"hop": "climbed", "top_eV": 0.8, "images_height_A": [0.69, 0.74, 0.78, 0.77, 0.67], "images_eV": [0.54, 0.64, 0.8, 0.73, 0.69], "images_cell_moment_muB": [1.0, 1.0, 1.0, 1.0, 1.0]}, {"minimum_eV": 0.69, "height_A": 0.67, "nearest_neighbours_A": {"S": [2.27, 2.36, 2.51], "Mo": [2.58, 2.68, 2.68]}}, {"hop": "climbed", "top_eV": 1.35, "images_height_A": [0.67, 0.12, -0.62, -1.11, -0.92, -1.17, -1.21, -1.34, -1.4], "images_eV": [0.69, 0.83, 1.36, 1.19, 0.75, 0.84, 0.33, 0.0, 0.19], "images_cell_moment_muB": [1.0, 1.0, 1.0, 1.0, 1.0, 1.0, 1.0, 1.0, 1.0], "its_dips_relaxed": [{"minimum_eV": 0.69, "height_A": -0.78, "nearest_neighbours_A": {"S": [2.27, 2.35, 2.5], "Mo": [2.59, 2.67, 2.67]}}, {"minimum_eV": 0.0, "height_A": -1.33, "nearest_neighbours_A": {"S": [2.21], "Mo": [2.61, 2.61, 2.67]}}]}, {"minimum_eV": 0.19, "height_A": -1.4, "nearest_neighbours_A": {"Mo": [2.57, 2.57, 2.57], "S": [2.57]}}, {"hop": "climbed", "top_eV": 0.25, "images_height_A": [-1.4, -1.38, -1.35, -1.31, -1.33], "images_eV": [0.19, 0.2, 0.25, 0.03, 0.0], "images_cell_moment_muB": [1.0, 1.0, 1.0, 1.0, 1.0]}, {"minimum_eV": 0.0, "height_A": -1.33, "nearest_neighbours_A": {"S": [2.21], "Mo": [2.61, 2.61, 2.67]}}], "crosses_this_far_from_the_axis_A": 1.6, "higher_paths_tops_eV": [1.67, 1.67]}, "structures": {"about": "Cartesian positions in Å, from r²SCAN+rVV10, of the guest and of 24 of the sheet's atoms about its way.", "cell": [[15.132, 8.737, 0.0], [-15.132, 8.737, 0.0], [0.0, 0.0, 17.0]], "empty": ["Mo 3.39 -1.95 -0.01", "Mo 1.92 1.11 -0.10", "S 3.41 0.02 1.49", "S 3.48 -0.01 -1.54", "Mo -1.92 1.11 -0.10", "S 0.00 0.00 -0.84", "Mo -3.39 3.94 0.00", "S -1.72 2.94 1.49", "S -1.73 3.02 -1.54", "Mo 0.00 3.91 -0.01", "S 1.72 2.94 1.49", "S 1.73 3.02 -1.54", "S 0.00 5.83 1.49", "S 0.00 5.84 -1.50", "Mo 3.39 3.94 0.00", "Mo -3.39 -1.95 -0.01", "S -1.69 -2.96 1.49", "S -1.75 -3.01 -1.54", "Mo 0.00 -2.22 -0.10", "S 1.69 -2.96 1.49", "S 1.75 -3.01 -1.54", "Mo -5.11 0.97 -0.01", "S -3.41 0.02 1.48", "S -3.48 -0.01 -1.54"], "landing_from_above": ["Rh 0.00 0.12 1.29", "Mo 3.38 -1.95 -0.02", "Mo 2.00 1.08 -0.08", "S 3.46 0.00 1.49", "S 3.52 -0.01 -1.57", "Mo -2.00 1.08 -0.08", "S 0.00 0.02 -0.91", "Mo -3.40 3.93 -0.01", "S -1.71 2.94 1.47", "S -1.73 3.01 -1.53", "Mo 0.00 3.93 -0.01", "S 1.71 2.94 1.47", "S 1.73 3.01 -1.53", "S 0.00 5.85 1.49", "S 0.00 5.86 -1.49", "Mo 3.40 3.93 -0.01", "Mo -3.38 -1.95 -0.02", "S -1.70 -2.95 1.50", "S -1.72 -3.00 -1.54", "Mo 0.00 -2.20 -0.03", "S 1.70 -2.95 1.50", "S 1.72 -3.00 -1.54", "Mo -5.14 0.95 -0.02", "S -3.46 0.00 1.49", "S -3.52 -0.01 -1.57"], "landing_from_below": ["Rh 0.00 0.12 -1.33", "Mo 3.38 -1.95 -0.02", "Mo 2.00 1.08 0.04", "S 3.52 -0.01 1.53", "S 3.46 0.00 -1.53", "Mo -2.00 1.08 0.04", "S 0.00 0.03 0.87", "Mo -3.40 3.93 -0.03", "S -1.73 3.01 1.49", "S -1.72 2.94 -1.51", "Mo 0.00 3.93 -0.03", "S 1.73 3.01 1.49", "S 1.72 2.94 -1.52", "S 0.00 5.86 1.45", "S 0.00 5.85 -1.53", "Mo 3.40 3.93 -0.03", "Mo -3.38 -1.95 -0.02", "S -1.72 -3.00 1.50", "S -1.70 -2.95 -1.54", "Mo 0.00 -2.20 0.00", "S 1.72 -3.00 1.50", "S 1.70 -2.95 -1.54", "Mo -5.14 0.95 -0.02", "S -3.52 -0.01 1.53", "S -3.46 0.00 -1.53"], "top_of_the_path": ["Rh -0.61 1.58 -0.69", "Mo 3.48 -2.01 -0.02", "Mo 2.00 0.82 -0.13", "S 3.49 -0.08 1.49", "S 3.61 -0.09 -1.59", "Mo -2.98 1.70 -0.04", "S 0.35 -0.26 -1.48", "Mo -3.34 4.27 0.01", "S -1.67 3.19 1.43", "S -1.72 3.40 -1.63", "Mo 0.03 4.13 -0.08", "S 1.66 2.81 1.37", "S 1.68 2.91 -1.57", "S 0.04 5.95 1.51", "S 0.04 6.04 -1.53", "Mo 3.36 3.85 -0.02", "Mo -3.49 -2.04 -0.02", "S -1.62 -2.86 1.45", "S -1.71 -2.93 -1.51", "Mo 0.18 -2.15 -0.09", "S 1.80 -2.95 1.50", "S 1.84 -3.06 -1.56", "Mo -5.38 0.70 0.00", "S -3.58 -0.07 1.49", "S -3.65 -0.12 -1.54"]}, "run_times": ["relaxation with r²SCAN+rVV10 in our DFT code (3 atoms): 6 s on 8 vCPUs (AMD EPYC).", "starting structures, relaxed by the learned potential PET-MAD-S 1.6 (80 atoms): 43 s on 4 vCPUs (AMD EPYC).", "r²SCAN+rVV10 relaxations in our DFT code, with searches for lower electronic states, 32 runs (80 to 81 atoms): 222 to 1,289 s each on 16 vCPUs (AMD EPYC, AMD EPYC 9755, Intel Xeon).", "a search for resting places and paths, by the learned potential PET-MAD-S 1.6 (81 atoms): 1,110 s on 8 vCPUs (Intel Xeon).", "r²SCAN+rVV10 climbing elastic band in our DFT code, with a search for lower electronic states at its top, 9 runs (81 atoms): 876 to 3,771 s each on 16 vCPUs (AMD EPYC, Intel Xeon).", "single points in our DFT code, with searches for lower electronic states, by r²SCAN+rVV10, rev-vdW-DF2, RPBE, 6 runs (1 to 81 atoms): 60 to 2,013 s each on 16 vCPUs (AMD EPYC, AMD EPYC 9755, Intel Xeon).", "HSE06+rVV10 single point in our DFT code, started from r²SCAN+rVV10's, with searches for lower electronic states, 3 runs (1 to 81 atoms): 14 to 52 s each on one H200.", "HSE06+rVV10 single point in our DFT code, started from r²SCAN+rVV10's, with searches for lower electronic states, 2 runs (81 atoms): 2,975 to 4,045 s each on 16 vCPUs (Intel Xeon).", "single points in our DFT code, with searches for lower electronic states, by r²SCAN+rVV10 (80 atoms): 721 s on 16 vCPUs (Intel Xeon).", "r²SCAN+rVV10 relaxation of the solid metal in our DFT code (1 atoms): 10 s on 8 vCPUs (AMD EPYC)."]}